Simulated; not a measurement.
{"formula": "Fr2GeTe3O12", "space_group": "R-3m", "property": "spin–orbit splittings at the band edges", "method": {"name": "r²SCAN with spin–orbit coupling", "program": "dft", "known_error": "In our tests on 11 semiconductors with no atom heavier than tellurium, r²SCAN's split-off energies were typically 5% under the measured ones (in Carrier and Wei, arXiv:cond-mat/0403409), while its gaps are usually too narrow, and its spin splittings have had only one test against measurement (Sakano et al., arXiv:1205.3005)."}, "notes": ["The bands, and so the gap, were made self-consistent with spin–orbit coupling, with no atom moved.", "The crystal has an inversion, which with time reversal keeps every level twofold, so no band's spins are split.", "Coordinates of k are in the reciprocal axes of the conventional cell.", "The remaining notes are on the crystal's structure and ground state.", "Nearly all the compounds of Fr from which the hull is built are copies of like elements' compounds, so a missing competing phase is likelier than usual.", "The gap in r²SCAN is typically 20 to 30% too narrow, by our tests."], "structure": {"cell": {"a": 7.223, "c": 17.097}, "sites": [["Fr", "6c", 0, 0, 0.372], ["Ge", "3a", 0, 0, 0], ["Te", "9d", 0.5, 0, 0.5], ["O", "18h", 0.127, 0.873, 0.9395], ["O", "18h", 0.1294, 0.8706, 0.1933]], "relaxed_in": "r²SCAN", "starting_structure": "a guess, made by putting other elements into another crystal's structure, with its cell estimated from like compounds, by learned potentials and a fit to DFT's volumes"}, "values": {"r²SCAN_gap_without_the_coupling_eV": 1.19, "r²SCAN_gap_with_the_coupling_eV": 1.2, "valence_top_at": "near k = (0.28, 0, 1.31)", "conduction_bottom_at": "Γ", "valence_spin_splitting_meV": 0, "valence_spin_splitting_coefficient_α_eV_Å": 0, "conduction_spin_splitting_meV": 0, "conduction_spin_splitting_coefficient_α_eV_Å": 0}, "ground_state": {"method": "r²SCAN", "program": "dft", "energy_above_hull_meV_per_atom": 0, "magnetic_order": "none"}, "notes_on_the_results": {"notes": ["Without the coupling, neither edge is a threefold level that lies clear of the other bands, so no split-off energy is given."]}, "run_times": {"this_property": ["r²SCAN+SOC single point with band energies (18 atoms, 50 k-points, with a search for the band edges over many further k-points): 5.1 min on 16 vCPUs (Intel Xeon)."]}}